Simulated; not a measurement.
{"formula": "Ag2SnSe3", "space_group": "Imm2", "property": "doping limits", "method": {"name": "r²SCAN+rVV10 supercells of the charged native defects, at one k-point, corrected for their size, and set against HSE06's band edges", "program": "VASP 6.6.1, with our DFT code for the band edges and the permittivity, and pydefect 0.10.1 for the correction", "known_error": "Where two crystals' limits differed by 0.75 eV or more, the one with the lower value had reached the higher measured carrier density in 26 of 26 p-type pairs, mostly against three oxides, and 36 of 47 n-type ones, and in wide gaps the limits can be too hopeful by 0.7 eV or more."}, "notes": ["A limit is the Fermi level at which the first of these native defects costs nothing, and says nothing of whether a dopant dissolves or is shallow.", "The values leave out spin–orbit coupling.", "The remaining notes are on the crystal's structure and ground state.", "r²SCAN+rVV10 puts Cu's and Ag's filled d levels too high, so such a compound's gap is typically 0.6 to 1.1 eV too narrow, and can close."], "caution": "The crystal's structure or ground state is in some doubt; see the notes after the results.", "values": {"host_band_gap_eV": 0.11, "p_type_limit_above_valence_band_eV": -0.43, "n_type_limit_below_conduction_band_eV": -0.49, "growth_for_these_limits": "the best for each doping"}, "structure": {"cell": {"a": 4.216, "b": 12.638, "c": 6.156}, "sites": [["Ag", "4d", 0, 0.3357, 0], ["Sn", "2a", 0, 0, 0.0338], ["Se", "2b", 0, 0.5, 0.2707], ["Se", "4d", 0, 0.1679, 0.2512]], "relaxed_in": "r²SCAN+rVV10", "starting_structure": "a calculated one from the Open Quantum Materials Database"}, "ground_state": {"method": "r²SCAN+rVV10", "program": "our DFT code", "energy_above_hull_meV_per_atom": 34, "magnetic_order": "none"}, "notes_on_the_results": {"notes": ["The limits are from vacancies of Ag, Sn and Se; interstitial Ag, Sn and Se; the antisites Se on Ag, Se on Sn, Ag on Se, Sn on Ag, Ag on Sn and Sn on Se. Net charges are in brackets, with any spin. With its electrons paired, each is taken at its usual charges, or, if it has none, at growing charges of both signs, up to one that is too great for it, and beyond 4 only as far as its ions' full charges lead. Unpaired electrons are tried where one of those states has a level for them. A listed state needn't be the defect's stable one anywhere in the gap, and at a high charge may include carriers that the host traps beside it. The supercell has 48 atoms, and its images lie 10.4 Å apart. There, at one mean-value k-point, away from Γ, VASP relaxed 52 defect structures with PBEsol, and then, with r²SCAN+rVV10, each defect's best at each charge that it held. A relaxation stops, often at its first step in the second functional, once it is predicted to gain under 4 meV more in the first or 8 meV in the second, and that gain is counted. One that runs out of steps may have up to 50 meV left. The size correction (after Kumagai and Oba) uses a static permittivity of 10.0 to 13.0 by axis, from our DFT code's perturbation theory with r²SCAN. That functional gives this crystal next to no gap, so the permittivity is a rough one, from a coarse k-mesh that avoids the points of high symmetry, and with the response to a field in HSE06.", "Aligned by the mean electrostatic potential, HSE06's valence-band top lies 0.35 eV below r²SCAN+rVV10's, and its conduction-band bottom 0.19 eV below r²SCAN+rVV10's, whose bands overlap by 0.05 eV with the supercell's settings. Since its bands meet or nearly do, r²SCAN+rVV10's edges needn't be the same states as HSE06's, so whatever rests on them is rough. The chemical potentials are bounded by the crystal's competing phases, calculated in our DFT code with r²SCAN+rVV10 at 0 K. Any lower form of its own formula is ignored. These energies put the crystal 34 meV per atom above its competing phases of other formulas, so it is taken as level with them, which narrows the chemical potentials' range or fixes them.", "p-type limit: −0.43 eV, counted from the valence-band top into the gap, and so inside the band. Only with the Fermi level there would interstitial Ag (+) cost nothing. This is with chemical potentials, counted from the elements at 0 K, of −0.17 eV for Ag, −1.24 eV for Sn and −0.05 eV for Se, in equilibrium with solid SnSe₂ from the Materials Project, solid Ag₈SnSe₆ from the Materials Project and solid AgSe₂ (structure by analogy). The limit depends on how stable solid AgSe₂ really is, for which only a predicted structure was used.", "In that growth, with the Fermi level at the valence-band top, the formation energies, in the order in which the donors would pin it, are 0.43 eV for interstitial Ag (+), 1.57 eV for Sn on Ag (3+), 1.38 eV for Sn on Ag (2+, spin 1/2), 1.85 eV for interstitial Sn (2+), 1.16 eV for Se on Ag (+), 1.22 eV for Sn on Ag (+), 1.51 eV for Ag on Se (+), 3.56 eV for the Se vacancy (2+) and 2.05 eV for interstitial Sn (+, spin 1/2). Where a defect costs more at a greater charge, by these energies it never takes that charge with the Fermi level in the gap. Interstitial Ag (+) has 3 Se at 2.63 to 2.72 Å and 3 Ag at 2.73 Å.", "n-type limit: −0.49 eV, counted from the conduction-band bottom into the gap, and so inside the band. Only with the Fermi level there would the Ag vacancy (−) cost nothing. This is with chemical potentials, counted from the elements at 0 K, of −0.10 eV for Ag, −0.95 eV for Sn and −0.19 eV for Se, in equilibrium with solid SnSe₂ from the Materials Project, solid Ag₈SnSe₆ from the Materials Project and solid AgSnSe₂ from the Materials Project.", "In that growth, with the Fermi level at the conduction-band bottom, the formation energies, in the order in which the acceptors would pin it, are 0.49 eV for the Ag vacancy (−), 2.85 eV for Ag on Sn (3−), 2.04 eV for Ag on Sn (2−, spin 1/2), 4.66 eV for the Sn vacancy (4−), 2.39 eV for the Se vacancy (2−), 3.77 eV for Ag on Se (3−), 2.71 eV for Sn on Se (2−), 4.07 eV for the Sn vacancy (3−, spin 1/2), 2.91 eV for interstitial Se (2−), 1.69 eV for Ag on Se (−), 2.26 eV for interstitial Se (−, spin 1/2), 2.26 eV for the Se vacancy (−, spin 1/2) and 2.34 eV for Sn on Se (−, spin 1/2). Where a defect costs more at a greater charge, by these energies it never takes that charge with the Fermi level in the gap. Around the Ag vacancy (−), its 4 nearest Se (at first 2.61 to 2.66 Å away) move about 0.3 Å inwards.", "The Se vacancy (+), interstitial Sn (4+), interstitial Sn (3+), Se on Ag (3+), Se on Ag (2+), Se on Sn (2+), Se on Sn (+), Ag on Se (3+) and Ag on Se (2+) are left out, since each doesn't hold that charge here, and takes electrons from the valence band or from distant atoms. Whether a defect holds a charge was tested only in PBEsol or r²SCAN, so a state that is left out might be held with the Fermi level between r²SCAN's band edge and HSE06's. The p-type limit lies beyond r²SCAN's own band edge, so such a state could pin the Fermi level sooner. A hole or an electron in a wide orbital that is made of a band's own states is taken to move with that band's edge from r²SCAN to HSE06. The formation energies above include that change, which is 1.41 eV for the Se vacancy (2+), −0.19 eV for interstitial Sn (+, spin 1/2), 0.35 eV for the Se vacancy (−, spin 1/2) and 0.35 eV for the Sn vacancy (3−, spin 1/2).", "The remaining notes are on the crystal's structure and ground state.", "Another structure of this formula, one built by analogy in space group Cc, lies 16 meV per atom below the crystal."]}, "run_times": {"this_property": ["Our DFT code, r²SCAN single point, 2 runs (6 atoms): 8 s (72 k-points) and 24 s (540 k-points) on 4 vCPUs (AMD EPYC).", "Our DFT code, r²SCAN single point with band energies, 2 runs (6 atoms, 320 k-points): 13 s (bands at 210 k-points) and 27 s (bands at 711 k-points) on 16 vCPUs (AMD EPYC).", "Our DFT code, r²SCAN single point with band energies, 3 runs (6 atoms): from 12 s (135 k-points, bands at 4 k-points) to 23 s (320 k-points, bands at 36 k-points) on 4 vCPUs (AMD EPYC), summing to 56 s.", "Our DFT code, HSE06 single point with band energies, 3 runs (6 atoms, 135 k-points): from 2.1 min (bands at 5 k-points) to 2.4 min (bands at 7 k-points) on 16 vCPUs (AMD EPYC), summing to 6.8 min.", "Our DFT code, HSE06 single point (6 atoms, 135 k-points): 65 s on 16 vCPUs (AMD EPYC).", "Our DFT code, r²SCAN DFPT permittivity and Born charges with their ground state, stopped by an error (6 atoms, 48 k-points): 80 s on 16 vCPUs (AMD EPYC).", "Our DFT code, HSE06 DFPT permittivity and Born charges with their ground state (6 atoms, 48 k-points): 24 min on 16 vCPUs (AMD EPYC).", "Our DFT code, r²SCAN DFPT Γ-point phonons with their ground state (6 atoms, 48 k-points): 8.5 min on 4 vCPUs (AMD EPYC).", "pydefect, finite-size charge corrections, 74 runs: 1 to 3 s each on 4 vCPUs, summing to 3.1 min.", "Its runs, timed or not, include those on the perfect crystal, and any on an element, but not those behind its hull of competing phases."]}}